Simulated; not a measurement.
{"formula": "Sr2CrSbO6", "space_group": "I4/m", "property": "phonon spectrum", "method": {"name": "harmonic phonons by finite displacements in r²SCAN+U", "program": "Our DFT code for the forces and phonopy 4.13 for the interpolation, with our own scripts for the force constants and sums", "known_error": "In our tests of r²SCAN, 11 of 136 crystals with a measured structure had an imaginary mode, and in 7 crystals whose lowest mode was at 20i to 73i cm⁻¹, VASP's lay within 9 cm⁻¹ of it."}, "notes": ["The LO–TO splitting is from Born charges and ε∞ found by perturbation theory in our DFT code with PBEsol+U, on the crystal as relaxed in PBEsol+U, with a U of 2.8 eV on Cr, so the longitudinal modes and the highest frequency are less sure than the rest.", "The zone's boundary is listed only where a wave doubles the cell.", "A negative frequency is an imaginary one.", "Wavevectors q are in the reciprocal axes of the conventional cell.", "The values leave out spin–orbit coupling.", "The remaining notes are on the crystal's structure and ground state.", "In our tests on oxides, the gap in r²SCAN with a U missed measured ones by 0.5 eV on average, and was about as often too wide as too narrow.", "r²SCAN+U can choose the wrong magnetic order, or give one to a crystal that really has none."], "caution": "Some of these results are doubtful; see the notes after them.", "structure": {"cell": {"a": 5.545, "c": 7.963}, "sites": [["Sr", "4d", 0, 0.5, 0.25], ["Cr", "2a", 0, 0, 0], ["Sb", "2b", 0, 0, 0.5], ["O", "4e", 0, 0, 0.2514], ["O", "8h", 0.2138, 0.289, 0]], "relaxed_in": "r²SCAN+U (U = 1 eV on Cr)", "starting_structure": "a calculated one from the Materials Project"}, "values": {"has_imaginary_modes": null, "highest_frequency_cm-1": 798, "optical_frequencies_at_gamma_cm-1": [23, 23, 147, 147, 150, 150, 155, 173, 190, 263, 263, 290, 306, 306, 310, 350, 362, 362, 394, 394, 412, 586, 595, 636, 644, 644, 795], "frequencies_at_zone_boundary_cm-1": {"q = (1/2, 1/2, 0)": [37, 100, 116, 122, 126, 147, 157, 169, 171, 198, 247, 264, 269, 281, 283, 288, 309, 310, 318, 336, 395, 412, 432, 471, 591, 631, 633, 638, 741, 777], "q = (1/2, 0, 1/2)": [90, 100, 112, 122, 122, 128, 174, 180, 185, 190, 217, 225, 236, 283, 289, 309, 311, 329, 344, 359, 363, 379, 440, 445, 563, 570, 649, 657, 780, 791], "q = (0, 0, 1)": [105, 105, 108, 108, 110, 131, 163, 163, 201, 227, 241, 241, 254, 254, 264, 310, 324, 324, 327, 327, 387, 387, 443, 471, 598, 625, 641, 641, 745, 774]}, "dispersion_cm-1": {"(ζ, 0, 0)": {"ζ = 0": [0, 0, 0, 23, 23, 147, 147, 150, 155, 173, 176, 190, 263, 267, 290, 306, 310, 350, 352, 362, 394, 394, 412, 423, 586, 595, 636, 644, 753, 795], "ζ = 1/12*": [-15, 21, 37, 38, 44, 146, 147, 152, 154, 172, 173, 195, 264, 269, 290, 306, 310, 349, 350, 360, 393, 397, 412, 424, 585, 593, 636, 646, 754, 796], "ζ = 1/2*": [90, 93, 113, 121, 130, 133, 165, 174, 185, 188, 196, 228, 255, 283, 297, 315, 319, 324, 332, 344, 370, 391, 441, 446, 570, 588, 629, 657, 770, 792], "ζ = 1": [105, 105, 108, 108, 110, 131, 163, 163, 201, 227, 241, 241, 254, 254, 264, 310, 324, 324, 327, 327, 387, 387, 443, 471, 598, 625, 641, 641, 745, 774]}, "(ζ, ζ, 0)": {"ζ = 0": [0, 0, 0, 23, 23, 147, 147, 150, 155, 173, 176, 190, 263, 267, 290, 306, 310, 350, 352, 362, 394, 394, 412, 423, 586, 595, 636, 644, 753, 795], "ζ = 1/8": [-2, 43, 53, 73, 83, 143, 147, 148, 154, 171, 173, 210, 266, 273, 291, 303, 310, 346, 347, 352, 394, 400, 411, 437, 587, 597, 635, 643, 766, 795], "ζ = 1/4*": [11, 84, 95, 126, 130, 134, 143, 154, 168, 172, 185, 235, 272, 286, 290, 292, 313, 320, 333, 344, 398, 414, 415, 444, 586, 600, 633, 640, 757, 794], "ζ = 1/2": [37, 100, 116, 122, 126, 147, 157, 169, 171, 198, 247, 264, 269, 281, 283, 288, 309, 310, 318, 336, 395, 412, 432, 471, 591, 631, 633, 638, 741, 777]}, "(0, 0, ζ)": {"ζ = 0": [0, 0, 0, 23, 23, 147, 147, 150, 150, 155, 189, 190, 263, 263, 290, 306, 306, 350, 362, 362, 394, 394, 412, 431, 586, 595, 644, 644, 760, 795], "ζ = 1/12*": [-4, -4, 23, 37, 37, 147, 147, 150, 150, 154, 184, 195, 264, 264, 290, 306, 306, 348, 361, 361, 394, 394, 413, 432, 586, 595, 644, 644, 760, 796], "ζ = 1/2*": [74, 74, 117, 121, 121, 133, 148, 148, 163, 163, 181, 224, 267, 267, 293, 300, 311, 311, 351, 351, 393, 393, 428, 448, 596, 599, 642, 642, 757, 790], "ζ = 1": [105, 105, 108, 108, 110, 131, 163, 163, 201, 227, 241, 241, 254, 254, 264, 310, 324, 324, 327, 327, 387, 387, 443, 471, 598, 625, 641, 641, 745, 774]}}, "density_of_states": {"bin_width_cm-1": 40, "percent_of_modes": [0, 2, 11, 10, 11, 6, 7, 10, 10, 6, 2, 5, 0, 0, 5, 4, 4, 0, 1, 6], "percent_imaginary": "<0.1"}, "mean_frequency_cm-1": null, "zero_point_energy_meV_per_atom": null, "vibrational_entropy_J_per_K_mol_atoms": null, "isochoric_heat_capacity_J_per_K_mol_atoms": null}, "ground_state": {"method": "r²SCAN+U", "program": "our DFT code", "energy_above_hull_meV_per_atom": 0, "magnetic_order": "antiferromagnetic"}, "notes_on_the_results": {"notes": ["The force constants are from frozen waves at 4 distinct wavevectors, on a superlattice that is at least 11 Å across. One more wave was calculated, where the interpolation was imaginary.", "It isn't settled whether any mode is imaginary. The lowest calculated mode is 2i cm⁻¹ at q = (1/8, 1/8, 0). That mode's stiffness is within the calculation's noise of zero. It has 69% of its kinetic energy on O and 21% on Sr. O moves furthest.", "The optical frequencies at Γ are without the shift of the longitudinal modes, which takes none above the highest.", "The sums over the modes don't count as values, since they need every mode to be real, which is in doubt. With every imaginary mode taken as a real one of the same size, the sums over the zone give a mean frequency of 331 cm⁻¹, a zero-point energy of 61.5 meV per atom, and at 298 K an entropy of 21.1 and a heat capacity of 19.7 J/(K·mol of atoms). The lowest gap in the spectrum runs from 471 to 563 cm⁻¹.", "The forces are those of its calculated antiferromagnetic order at 0 K.", "The dispersion's lines are in the reciprocal axes of the conventional cell, and run from Γ up to the wave that doubles the primitive cell. A point with * is interpolated, which is least sure for the lowest branches, and can make a real mode imaginary. At ζ = 0 the longitudinal modes have their shift for that direction. A mode with * that lies below the lowest calculated one may be the interpolation's own error. Here the interpolation may well make the lowest modes too soft."]}, "run_times": {"this_property": ["Our DFT code, r²SCAN+U single point, 57 runs (spin-polarised): from 11 s (20 atoms, 108 k-points) to 5.0 min (160 atoms, 18 k-points) on 16 vCPUs (AMD EPYC), summing to 64 min.", "Our DFT code, PBEsol+U single point, 2 runs (20 atoms, spin-polarised): 7 s (36 k-points) and 19 s (150 k-points) on 4 vCPUs (AMD EPYC).", "Our DFT code, PBEsol+U relaxation (20 atoms, 36 k-points, spin-polarised, 5 steps): 10 s on 16 vCPUs (AMD EPYC).", "Our DFT code, PBEsol+U single point with band energies, 2 runs (20 atoms, 150 k-points, spin-polarised): 10 s (bands at 16 k-points) and 13 s (bands at 54 k-points) on 16 vCPUs (AMD EPYC).", "Our DFT code, PBEsol+U DFPT permittivity and Born charges with their ground state (20 atoms, 64 k-points, further k-points of its own for the field's response, spin-polarised): 23 s on 16 vCPUs (AMD EPYC).", "phonopy, phonon spectrum and thermal properties from given force constants (10 atoms): 6 s on 4 vCPUs (AMD EPYC).", "phonopy, phonon density of states from given force constants (10 atoms): 4 s on 4 vCPUs (AMD EPYC).", "phonopy, phonon dispersion from given force constants (10 atoms): 2 s on 4 vCPUs (AMD EPYC).", "Together these used 17 vCPU-hours."]}}